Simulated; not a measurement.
{"series": "Co(CH3NC(CH3)NCH2)*, on the clean faces of conductors", "what_changes": "the face", "about": "These values are gathered from the members' own records, and the series may have further members that aren't given here. A pair of members is compared in the methods that have both. The methods disagree on it if two put it in opposite orders, each by more than any stated margin, and it's otherwise too close to tell if one is within that margin. Signs are counted likewise. A percentage is null where the mean size is within the margin. Agreement between methods doesn't show that they're right.", "quantities": [{"quantity": "the energy of Co(solid) + 4 CH4(g) + 2 NH3(g) → Co(CH3NC(CH3)NCH2)* + 7 H2(g), in eV", "methods_and_checks": ["Plane-wave PAW DFT. rev-vdW-DF2 made the structures and vibrations, from starts that learned potentials proposed, and r²SCAN+rVV10, optB88-vdW and RPBE are single points on those structures. optB88-vdW is close kin to rev-vdW-DF2, so their agreement shows little, and RPBE has no dispersion, so it binds large fragments too weakly. A star marks what is adsorbed. Each fragment is alone in its cell on a clean face, where a film that grows is crowded and rough. Energies are electronic, with no zero-point energy unless they say so. Against 9 binding energies of H, O and small molecules on Ru, Rh and Ir, derived from measurements, the mean absolute error was 0.33 eV (29% of the mean size) in rev-vdW-DF2, 0.49 (43%) in r²SCAN+rVV10, 0.33 (29%) in optB88-vdW and 0.29 (25%) in RPBE. In rev-vdW-DF2, all of them were too strong. RPBE's error is mostly that of NH₃ and two alkanes, which it binds too weakly or not at all. In rev-vdW-DF2, 7 differences between them of over 0.2 eV (0.61 on average) were 25% off, and 100% had the right sign. So rev-vdW-DF2 missed our pass mark (0.2 eV and 25%, with differences under 50% off and 85% right in sign). Trends between faces are barely tested. No measured case had a halogen, a precursor or a large ligand, or was on Mo or a compound. In all 26 whole reactions that were checked against tabulated enthalpies (of metal halides, carbonyls and RuO₄), all four methods put the way from the gaseous precursor to the film too far uphill, by a mean 1.6 to 1.9 eV a molecule (47% to 57% of the mean size). Their spread doesn't show this error, and how it's shared among the steps is unknown."], "members": [{"member": "Co(0001)", "rev-vdW-DF2": 4.38, "r²SCAN+rVV10": 4.77, "optB88-vdW": 4.27, "RPBE": 6.33}, {"member": "CoAl(110)", "note": "It has a moment, but r²SCAN+rVV10 would make the whole slab a magnet. So that method ran without spin, and its energy includes rev-vdW-DF2's change with spin, of -0.28 eV. It had the program's warning on its electronic state: lower energy magnetic state. The solid metal has r²SCAN+rVV10's own change with spin, which is larger than rev-vdW-DF2's. So no energy against it is given in that method where the surface takes rev-vdW-DF2's.", "rev-vdW-DF2": 4.04, "optB88-vdW": 3.99, "RPBE": 5.91}, {"member": "CoSi(100)", "rev-vdW-DF2": 3.93, "r²SCAN+rVV10": 4.62, "optB88-vdW": 3.81, "RPBE": 5.79}, {"member": "CoSi₂(110)", "rev-vdW-DF2": 2.28, "r²SCAN+rVV10": 2.82, "optB88-vdW": 2.26, "RPBE": 4.3}], "agreement": {"margin": 0.05, "all methods but RPBE": {"on_each_member's_sign": {"agree": 4, "disagree": 0}, "on_each_pair's_order": {"agree": 6, "disagree": 0}}, "all methods": {"on_each_member's_sign": {"agree": 4, "disagree": 0}, "on_each_pair's_order": {"agree": 6, "disagree": 0}}, "optB88-vdW against rev-vdW-DF2": {"on_each_member's_sign": {"agree": 4, "disagree": 0}, "on_each_pair's_order": {"agree": 6, "disagree": 0}, "mean_difference": -0.075, "mean_absolute_difference_as_percent_of_the_mean_size": 2.1, "mean_absolute_difference_in_changes_between_members_as_percent_of_their_mean_size": 5.6}, "r²SCAN+rVV10 against rev-vdW-DF2": {"on_each_member's_sign": {"agree": 3, "disagree": 0}, "on_each_pair's_order": {"agree": 3, "disagree": 0}, "mean_difference": 0.54, "mean_absolute_difference_as_percent_of_the_mean_size": 15.3, "mean_absolute_difference_in_changes_between_members_as_percent_of_their_mean_size": 14.3}, "RPBE against rev-vdW-DF2": {"on_each_member's_sign": {"agree": 4, "disagree": 0}, "on_each_pair's_order": {"agree": 6, "disagree": 0}, "mean_difference": 1.93, "mean_absolute_difference_as_percent_of_the_mean_size": 52.6, "mean_absolute_difference_in_changes_between_members_as_percent_of_their_mean_size": 8.7}}}]}